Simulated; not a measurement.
{"formula": "TiO2", "space_group": "I4_1/amd", "property": "point defect", "of": {"defect": "interstitial K"}, "method": {"name": "r²SCAN supercell at one k-point, searched from several starting structures in PBEsol, relaxed in VASP, given its energies by single points in our DFT code, corrected for its size, and set against HSE06's band edges, with VASP's changes of energy in a larger supercell of 144 atoms", "program": "VASP 6.6.1 for the supercells' structures, with our DFT code for their energies, our DFT code for the band edges and the permittivity, and pydefect 0.10.1 for the correction", "known_error": "This sort of defect wasn't checked systematically, but donors' levels deeper than 0.1 eV were 0.4 eV from measured ones on average, and anion vacancies' 0.6 eV; formation energies were 0.5 eV off for Schottky and Frenkel pairs, nearly all in halides, and a like calculation of neutral oxygen vacancies was 0.8 eV off; those tests had no larger supercell. All those tests but the oxygen vacancies' had VASP's energies for the supercells, and not our DFT code's. The cells weren't relaxed again in our DFT code, which would usually change the energies only slightly."}, "notes": ["Charges from +1 to −1 were calculated, in a supercell of 72 atoms whose images lie 9.6 Å apart. There, at one mean-value k-point, away from Γ, VASP relaxed eight defect structures with PBEsol, and then, with r²SCAN, the best at each charge that the defect held. A relaxation stops, often at its first step in the second functional, once it is predicted to gain under 4 meV more in the first or 8 meV in the second, and that gain is counted. One that runs out of steps may have up to 50 meV left. The size correction (after Kumagai and Oba) uses a static permittivity of 27 to 57 by axis.", "O₂ is taken as no richer than at 1000 K and 1 bar, and all else is at 0 K.", "Only its likeliest places were calculated, so a lower one may have been missed. Only the nearest neighbours are listed, so longer bonds may be left out. In such a compound of Ti, HSE06's gap may be too wide as well as too narrow, and the levels' depths err with it. The edges' error also passes into the formation energies of charged states, and of those with a shallow or localised carrier.", "The remaining notes are on the crystal's structure and ground state.", "The gap in r²SCAN is typically 20 to 30% too narrow, by our tests."], "values": {"host_band_gap_eV": 3.64, "stable_charges": [1, 0], "transition_levels": [{"charges": "+1/0", "above_valence_band_eV": 3.63, "below_conduction_band_eV": 0.0, "kind": "shallow donor"}], "formation_energy_with_fermi_level_at_valence_band_top_eV": {"+1": 1.12, "0": 4.75}, "formation_energy_with_fermi_level_in_mid_gap_eV": 2.94, "growth_for_these_energies": {"favours_the_defect": "most", "chemical_potentials_from_elements_at_0_K_eV": {"K": -1.66}, "in_equilibrium_with": ["solid KTi₆O₁₂ from the Materials Project"]}}, "structure": {"origin_choice": 2, "cell": {"a": 3.778, "c": 9.583}, "sites": [["Ti", "4a", 0, 0.75, 0.125], ["O", "8e", 0, 0.25, 0.0823]], "relaxed_in": "r²SCAN", "starting_structure": "a measured one from the Crystallography Open Database"}, "ground_state": {"method": "r²SCAN", "program": "our DFT code", "energy_above_hull_meV_per_atom": 0, "magnetic_order": "none"}, "notes_on_the_results": {"notes": ["Aligned by the mean electrostatic potential, HSE06's valence-band top lies 0.63 eV below r²SCAN's, and its conduction-band bottom 0.49 eV above r²SCAN's, whose gap is 2.51 eV with the supercell's settings. Unless it is said below, a deep level stays put while those edges move, so its depth changes by that edge's shift.", "The formation energies and levels are from single points in our DFT code with r²SCAN, at the same k-point, on the structures that VASP relaxed: the perfect cell's and the defect's at a charge of +1. The elements' energies are our DFT code's too, as the chemical potentials are. The structures, the spins, the orbitals that decide which states count, the band masses and the changes in the larger supercell are VASP's. So are r²SCAN's own gap and band edges above.", "With r²SCAN, VASP also relaxed the states that are stable or nearly so in a larger supercell, of 144 atoms whose images lie 12.2 Å apart, and corrected them likewise. That changed their energies by −0.11 eV at +1. The results include those changes, while the structures and any other state's energy are the first cell's. Counting from the valence-band top, the first cell alone gave (+1/0) shallow, under 0.01 eV from the conduction-band bottom by a hydrogen-like model. A still larger cell might move the formation energy by up to as much again, either way.", "The level (+1/0) is shallow: no deeper state of its electron was found by a search that began in PBEsol, and a hydrogen-like model with a calculated band mass of 0.63 free-electron masses binds it by under 0.01 eV.", "At a charge of +1, it has 6 O at 2.33 to 2.79 Å and 2 Ti at 2.72 Å.", "From its element at 0 K, whatever else that would form, it costs 1.66 eV less."]}, "run_times": {"this_property": ["Our DFT code, r²SCAN single point, 3 runs: from 3 s (6 atoms, 147 k-points) to 49 s (73 atoms, 1 k-point, charged cell) on 4 vCPUs, summing to 72 s.", "Our DFT code, HSE06 single point with band energies (6 atoms, 147 k-points, bands at 5 k-points): 23 s on 16 vCPUs (AMD EPYC).", "Our DFT code, r²SCAN single point with band energies (6 atoms, 243 k-points, bands at 4 k-points): 7 s on 4 vCPUs (AMD EPYC).", "Our DFT code, r²SCAN DFPT Γ-point phonons, permittivity and Born charges with their ground state (6 atoms, 200 k-points, further k-points of its own for the field's response): 23 s on 4 vCPUs (Intel Xeon).", "pydefect, finite-size charge corrections, 14 runs: 2 to 3 s each on 4 vCPUs, summing to 31 s.", "Its runs, timed or not, include those on the perfect crystal, and any on an element, but not those behind its hull of competing phases."]}}